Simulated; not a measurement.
{"fragment": "Co(CH3C(O)CHC(CH2)O)", "formula": "CoC5H6O2", "face": "Co(0001)", "about": "Part of a network of reactions for the thermal atomic layer deposition of Co on itself. The slab was cut from the crystal at rev-vdW-DF2's lattice (a = 2.478, c = 4.003 Å), and is 6.0 Å thick, with its lowest 50% of atoms held. It's a magnet in rev-vdW-DF2, with up to 1.7 μB on an atom, and the learned potentials that proposed its structures take no spin. In rev-vdW-DF2's tests of this slab with Cl, CO and an adatom, a finer k-mesh than the energies' moved an energy of adsorption by up to 0.02 eV (1.2%), a wider cell (where the site was the same) by 0.01 eV (0.7%), and more held layers by 0.02 eV (0.9%), where the percentages are of those energies' mean size. r²SCAN+rVV10 makes the clean slab a stronger magnet than rev-vdW-DF2 does (1.80 μB an atom against 1.67), and can stand apart on it: counted from CH₄ and H₂, it puts a C atom 0.67 eV higher, against at most 0.13 on the pure metals without spin.", "method": "Plane-wave PAW DFT. rev-vdW-DF2 made the structures and vibrations, from starts that learned potentials proposed, and r²SCAN+rVV10, optB88-vdW and RPBE are single points on those structures. optB88-vdW is close kin to rev-vdW-DF2, so their agreement shows little, and RPBE has no dispersion, so it binds large fragments too weakly. A star marks what is adsorbed. Each fragment is alone in its cell on a clean face, where a film that grows is crowded and rough. Energies are electronic, with no zero-point energy unless they say so. The slab is Co64, with its lowest 32 atoms held, in a cell of 0.85 nm² by 25 Å, with a dipole correction. Its k-mesh is 2×2 shifted for structures and 3×3 shifted for energies, which are extrapolated from a Gaussian smearing of 0.2 eV. Each energy had a search for lower electronic states. rev-vdW-DF2's also tested for a magnet, and the other methods have spin only where it found one. Free molecules and solids were relaxed in rev-vdW-DF2 too, in cells and meshes of their own, and each method has one cutoff for them and the slab. Atoms count as bonded within 1.22 times the sum of their covalent radii plus 0.1 Å, and hollows of different stacking aren't told apart. Wavenumbers are with the slab held still, so by the reduced mass the stretch of a bond to one of its atoms is too low, by up to about half where that atom is much the lighter.", "search": "The learned potential PET-MAD relaxed 112 starts, which were made by docking it at random sites. It then tried 96 changes to the lowest. Another learned potential relaxed 144 more starts. DFT relaxed 6 of the proposed structures. Its state came from none of those searches' starts, but from a second search or a saddle's descent.", "known_errors": ["Against 9 binding energies of H, O and small molecules on Ru, Rh and Ir, derived from measurements, the mean absolute error was 0.33 eV (29% of the mean size) in rev-vdW-DF2, 0.49 (43%) in r²SCAN+rVV10, 0.33 (29%) in optB88-vdW and 0.29 (25%) in RPBE. In rev-vdW-DF2, all of them were too strong. RPBE's error is mostly that of NH₃ and two alkanes, which it binds too weakly or not at all. In rev-vdW-DF2, 7 differences between them of over 0.2 eV (0.61 on average) were 25% off, and 100% had the right sign. So rev-vdW-DF2 missed our pass mark (0.2 eV and 25%, with differences under 50% off and 85% right in sign). Trends between faces are barely tested. No measured case had a halogen, a precursor or a large ligand, or was on Mo or a compound.", "In all 26 whole reactions that were checked against tabulated enthalpies (of metal halides, carbonyls and RuO₄), all four methods put the way from the gaseous precursor to the film too far uphill, by a mean 1.6 to 1.9 eV a molecule (47% to 57% of the mean size). Their spread doesn't show this error, and how it's shared among the steps is unknown.", "A random 75 early fragments were searched again, about three times as hard and from another seed. In rev-vdW-DF2 that found a state over 0.1 eV lower (3% of a mean formation energy) in 6 of them, by at most 0.8 eV. The larger ones among them had had about 50 to 65 starts on PET-MAD, where later ones have 112."], "first_starts_that_became_something_else_on_PET-MAD": {"Co(CH3C(O)CC(CH2)O)* + H*": 5, "CoH(CH3C(O)CC(CH2)O)*": 2, "Co(CH3C(O)CHCO)(CH)* + H*": 1, "Co(CH3C(CH)O)(CHCO)* + H*": 1, "others": 3}, "formation_energy_eV": {"reaction": "Co(solid) + 5 CH4(g) + 2 H2O(g) → Co(CH3C(O)CHC(CH2)O)* + 9 H2(g)", "rev-vdW-DF2": 5.09, "r²SCAN+rVV10": 5.52, "optB88-vdW": 5.05, "RPBE": 7.87, "range": "2.82 eV, 48% of their mean size (0.47 eV without RPBE)", "signs": "agree"}, "in_rev-vdW-DF2": {"bonded": "Co to 3 Co; C to 2 Co (×2); C to 1 Co (×2); O to 2 Co", "bonds_to_the_slab_Å": {"Co1–Co(s)": [2.21, 2.21, 2.45], "C2–Co(s)": [2.14, 2.21], "C5–Co(s)": [2.07], "C7–Co(s)": [2.19, 2.28], "C9–Co(s)": [2.05], "O14–Co(s)": [1.99, 2.12]}, "own_bonds_Å": {"C2–C5": 1.47, "Co1–O6": 1.87, "C5–O6": 1.32, "C5–C7": 1.48, "C7–C9": 1.45, "C9–C10": 1.5, "C9–O14": 1.36}, "bader_charge_e": -0.98, "bader_charges_e": {"Co1": 0.36, "C2": -0.29, "C5": 0.6, "O6": -1.09, "C7": -0.21, "C9": 0.48, "C10": 0.03, "O14": -1.06}, "work_function_eV": {"clean": 5.21, "with_it": 4.5}, "d_band_centre_of_the_bonded_atoms_when_clean_eV": -1.39, "moment_of_the_cell_μB": {"clean": 106.89, "with_it": 107.47}, "largest_move_of_a_slab_atom_Å": 0.15, "wavenumbers_cm-1": "82 90 117 123 144 189 197 222 236 260 278 301 365 403 441 468 524 594 614 691 770 872 945 973 977 987 1033 1073 1176 1219 1278 1308 1337 1347 1408 1419 2562 2679 2917 2971 2980 3082", "poses_and_their_eV_above_it_on_the_structures_mesh": [["Co to 3 Co; C to 2 Co (×2); C to 1 Co (×2); O to 2 Co", 0.0], ["Co to 3 Co; C to 1 Co (×3); O to 1 Co", 0.16], ["Co to 3 Co; C to 1 Co (×3); O to 1 Co", 0.18], ["Co to 3 Co; C to 3 Co; C to 1 Co (×2); C to 2 Co; O to 2 Co", 0.23], ["Co to 3 Co; C to 3 Co; C to 1 Co; O to 1 Co", 0.24], ["Co to 3 Co; C to 1 Co (×3); O to 2 Co", 0.44]], "structure_Å": "Co1 0.00 0.00 1.67; C2 -3.34 0.76 1.83; H3 -3.40 -0.23 2.31; H4 -4.28 1.34 1.99; C5 -2.12 1.48 2.19; O6 -1.16 0.86 2.87; C7 -2.03 2.90 1.81; H8 -3.02 3.45 1.86; C9 -0.88 3.77 2.03; C10 0.21 3.54 3.04; H11 0.44 2.48 3.17; H12 1.11 4.09 2.73; H13 -0.13 3.95 4.01; O14 -1.00 5.06 1.62; Co(s) -0.89 -1.03 -0.07; Co(s) 1.61 -0.91 0.07; Co(s) 0.44 1.28 -0.08; Co(s) -2.09 1.17 0.14; Co(s) -4.57 1.22 0.05; Co(s) -3.32 3.40 0.00; Co(s) -0.82 3.31 0.03; Co(s) -2.12 5.59 0.06; Co(s) 0.37 5.54 0.07"}, "run_times": ["a search for a fragment's poses with the learned potential PET-MAD (78 atoms): 713 s on 16 vCPUs (Intel Xeon).", "relaxations with a learned potential, and not DFT (78 atoms): 35 s on one shared H100.", "rev-vdW-DF2 relaxation of a slab, 7 runs (64 to 78 atoms): 82 to 1,319 s each on 16 vCPUs (AMD EPYC, Intel Xeon).", "rev-vdW-DF2 single point on a slab, with a search for lower electronic states, 3 runs (64 to 78 atoms): 125 to 807 s each on 16 vCPUs (AMD EPYC, Intel Xeon).", "r²SCAN+rVV10 single point on a slab, with a search for lower electronic states, 2 runs (64 to 78 atoms): 236 to 301 s each on 16 vCPUs (AMD EPYC).", "optB88-vdW single point on a slab, with a search for lower electronic states, 2 runs (64 to 78 atoms): 136 to 472 s each on 16 vCPUs (AMD EPYC, Intel Xeon).", "RPBE single point on a slab, with a search for lower electronic states, 2 runs (64 to 78 atoms): 103 to 119 s each on 16 vCPUs (AMD EPYC).", "rev-vdW-DF2 force constants of an adsorbate by finite differences in the DFT code, 3 runs (78 atoms): 462 to 1,004 s each on 16 vCPUs (AMD EPYC, Intel Xeon)."]}